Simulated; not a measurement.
{"film": "amorphous In–Ga–Zn oxide (In:Ga:Zn = 2:2:1)", "defect": "one added H", "series": "Added H atoms in amorphous In–Ga–Zn oxide (In:Ga:Zn = 2:2:1), from site to site", "method": "Plane-wave PAW DFT in our DFT code, at the one k-point (¼, ¼, ¼) and at the film's own fixed lattice. r²SCAN found the structures, with the middle of a smooth cutoff at 330 eV in the searches and then at 540 eV. HSE06, DD-PBE0 and HISS are single points at those structures, at 510 eV. DD-PBE0 has 1/ε∞ = 0.278 of exact exchange, by the film's calculated ε∞, and HISS is a double range-separated hybrid. An even number of electrons was relaxed without spin, and then tested for a lower magnetic state in r²SCAN, but in the hybrids only at saddles with a narrow gap. \"HSE06, relaxed\" is no single point, but has each structure converged again in HSE06. At each charge DFT relaxed starting structures about the site, and for a full shell that stayed there a learned potential proposed more. The lowest form at the site was taken, which needn't be the lowest in the cell. Where hops were searched, it then settled, step by step, into any lower minimum that it reaches with its electrons kept, either over less than 0.2 eV or, if that minimum is no hop away, by a way no higher than its lowest hop. Values are for the settled form unless they say otherwise. H was searched throughout one sphere, of radius 3.5 Å about an O, so its forms lie at different places. At +1 it's a hydroxyl. At −1 it was searched as H⁻ on metal, and separately as a hydroxyl beside two electrons that metals trap within 4.2 Å of the H, and a level takes the lower of those in each method unless it says otherwise. That second search mostly began by drawing two metals together as the O between them made way. It had no learned potential, hops or settling, so how fast its form arises is unknown, and charge 0 wasn't started from it. A hop moves an O or H by over 1.5 Å to another site, or changes what an H is bonded to. It keeps any trapped electrons at every minimum and saddle on its way, and in r²SCAN has a barrier back of at least 0.15 eV. Its barrier is r²SCAN's highest saddle over the start, with no zero-point energy or correction for images. Where it has several, those within 0.1 eV of that one were tested too, and some lower ones, as where its prefactor is large. Its rate adds the waiting time over any of them that lengthens the wait by a quarter or more in some method. An untested one may still be the slowest. A rate is along that one way, and counts no time in any minimum but the start. A hop's end may fall further. A single hop may be undone, so these aren't the activation energies of diffusion. Climbing-image nudged elastic bands (NEBs) ran towards the likeliest neighbouring minima. A saddle was sought at each hump, and any that converged was relaxed down both sides, until saddles, or NEBs with no hump, joined the two ends, or a few rounds had run. The lowest hops found are given, with each sort of end in turn. Rates are from harmonic transition-state theory with quantum modes and no thermal expansion, times Skodje and Truhlar's tunnelling factor for a parabolic barrier. A prefactor is one saddle's rate divided by exp(−barrier/kT), so it includes the zero-point energy, which the barrier leaves out. Every method's rate has r²SCAN's prefactor, in which any other mode within 15 cm⁻¹ of zero counts as 15. The modes are the whole cell's, at the lower cutoff. Structures and charges are r²SCAN's. In, Ga and Zn count as bonded to O within 2.65, 2.35 and 2.5 Å, and to H within 2.45, 2.2 and 2.25. A bond to O is broken or made if it passes that by 0.15 Å on both sides. Coordinates are in Å from the O, the vacant site, the H or the middle of two H.", "film's_making": "The film is modelled by 8 cubic, periodic and stoichiometric cells of 168 atoms, with no surface and no hydrogen of their own. A learned potential cooled each from a melt, at 10 K/ps from 1,900 to 700 K, at no pressure. r²SCAN relaxed the cells to zero pressure, though a cube keeps a shear stress of about 1 GPa, and aged them: it put a vacancy (neutral, and +2) or a proton at each O, or a hydride beside each metal atom, relaxed, undid that and relaxed again, and kept any form that was over 0.04 eV lower with no O–O or metal–metal bond. A wider search can still find lower ones. A sputtered or ALD film isn't made so, and its structure may differ.", "known_errors": "At 34 sites r²SCAN's search was repeated with twice the effort and another seed. Of their 50 lowest barriers, 37 stayed within 0.05 eV. The rest moved by a median of 24%, and three several-fold, mostly as the defect began in another form. At the full cutoff and with opposite finite differences, 12 hops' r²SCAN prefactors moved by 0.08 of a decade (root mean square; 20%), but the harmonic approximation itself wasn't tested. Converged again in cells eight times as large, in r²SCAN at the lower cutoff, 61 barriers moved by 0.10 eV (root mean square; 12% of their mean), and most where the defect rearranges the film widely. Nine more had saddles whose filled level lay over r²SCAN's conduction edge or within 0.3 eV of it, and at least four of those ionised. Even with their electrons kept at the defect, the nine fell by 25% on average (17% in HSE06 at those structures), and two by over 75%. At the same structures, 31 r²SCAN barriers differed in VASP by 0.05 eV (root mean square; 6%). Against the RPA at the same structures, 36 barriers of defects with H were on average 12% lower in r²SCAN, and 7 to 8% in HSE06 and DD-PBE0, while HISS's scattered by 12%. For 24 of bare vacancies, the root mean square difference was 5% in HSE06 and DD-PBE0, 10% in r²SCAN and 14% in HISS. ", "lab_check": "We found no measurement of single hops in a film, or of H⁻'s, so only H⁺'s long-range diffusion was tested. For H⁺ in crystalline In₂O₃, HSE06's diffusivity at 450 °C was 6 times the measured one, within our bar of 30 times, but its activation energy was 44% (0.21 eV) too high, which misses our bar of 25%. In amorphous InGaZnO₄, HSE06's diffusivity (a geometric mean of eight cells) was off from four measured ones by a factor of 12 (from the logarithms' root mean square), within the bar of 30, being about 12 times too low at 100 °C and 19 times too high at 400. Its activation energy was 54% (0.44 eV) over the slope through those four, which misses the bar of 25%, and the other methods' were 46 to 68% over. The search was widened after the first comparison, in which HSE06 had a factor of 14 and 61%. The four are from one study, by way of a later paper's figure, of films rich in H whose ratio we took to be 1:1:1, and don't lie on one line: deuterium's slope up to 200 °C is 0.89 eV, and H's from 300 °C is 1.29. In crystalline ZnO, where we set no bar as measured slopes disagree, HSE06's diffusivity at 300 °C was about 85 times two measured ones, which traps may lower. Models of films' anneals and transistors' drift that were built on like calculations have missed their tests against measurements.", "cell": {"atoms": "In28 Ga28 Zn14 O98", "side_Å": 12.85, "film's_density_g/cm³": 5.88}, "site": "cell 7, site 162, an O that was chosen at random, apart from its cell's others", "charges": [{"charge": "+1", "start": {"hydrogen_is": "a hydroxyl", "hydrogen": [{"nearest_O_Å": 0.98, "next_O_Å": 2.03, "between_those_O_Å": 2.79, "nearest_O's_metals": "Ga at 1.93 Å (4 O), Zn at 2.05 Å (4 O), In at 2.24 Å (6 O)", "Bader_charge_e": 0.62}]}, "search": "20 relaxations at neighbouring places, 31 NEBs and 34 saddles", "hops": [{"hop": "the proton moves to another O", "saddles_on_the_way": 1, "H_moves_Å": [1.22], "film's_change": {"furthest_move": "Zn by 0.59 Å", "move_over_0.5_Å": "1 Zn and 1 Ga", "bonds_broken": "1 Ga–O", "bonds_made": "1 Zn–O"}, "saddle": {"its_unstable_mode_moves_most": "H", "hydrogen": [{"nearest_O_Å": 1.208, "next_O_Å": 1.29, "between_those_O_Å": 2.49, "nearest_O's_metals": "Ga at 1.92 Å (4 O), Zn at 2.01 Å (4 O), In at 2.19 Å (6 O)", "Bader_charge_e": 0.63}], "atoms_within_3.5_Å_of_the_moving_H_xyz": "H 0.00 0.00 0.00; O -0.39 1.05 0.45; O 0.29 -1.23 -0.29; O -1.79 -0.11 -1.61; O 1.42 1.09 -1.79; Zn 0.60 1.21 2.20; Ga -1.21 -1.90 -1.28; O 0.71 -0.66 2.52; In -2.55 0.82 0.67; In -0.75 -2.06 1.77; Ga -0.39 2.87 -0.17; Ga 2.59 1.37 -0.39; Ga 2.04 -0.68 -2.29; O -2.55 -1.03 1.56; O 3.08 -0.57 -0.63; In -0.39 1.10 -3.01; O 2.60 1.33 1.51; In 2.06 -2.63 0.05", "imaginary_wavenumber_cm⁻¹": 1066}, "end": {"hydrogen_is": "a hydroxyl", "hydrogen": [{"nearest_O_Å": 0.99, "next_O_Å": 1.97, "between_those_O_Å": 2.93, "nearest_O's_metals": "Ga at 1.96 Å (4 O), Ga at 2.29 Å (6 O), In at 2.33 Å (6 O)", "Bader_charge_e": 0.62}]}, "end_over_the_start_eV": {"r²SCAN": 0.31, "HSE06": 0.28, "DD-PBE0": 0.27, "HISS": 0.2, "HSE06, relaxed": 0.28}, "barrier_eV": {"r²SCAN": 0.66, "HSE06": 0.68, "DD-PBE0": 0.69, "HISS": 0.68, "HSE06, relaxed": 0.68}, "barrier's_range_across_methods": {"eV": 0.02, "percent_of_their_mean": 3}, "zero-point_change_eV": -0.12, "rates": {"100 °C": {"prefactor_THz": 7200.0, "log10_of_the_rate_per_second": {"r²SCAN": 6.9, "HSE06": 6.6, "DD-PBE0": 6.6, "HISS": 6.7, "HSE06, relaxed": 6.7}, "range_in_decades": 0.3, "H's_rate_over_D's": 5.7}, "250 °C": {"prefactor_THz": 1800.0, "log10_of_the_rate_per_second": {"r²SCAN": 8.9, "HSE06": 8.7, "DD-PBE0": 8.7, "HISS": 8.7, "HSE06, relaxed": 8.7}, "range_in_decades": 0.2, "H's_rate_over_D's": 3.3}, "400 °C": {"prefactor_THz": 940.0, "log10_of_the_rate_per_second": {"r²SCAN": 10.0, "HSE06": 9.9, "DD-PBE0": 9.8, "HISS": 9.9, "HSE06, relaxed": 9.9}, "range_in_decades": 0.2, "H's_rate_over_D's": 2.5}}}, {"hop": "the proton moves to another O", "saddles_on_the_way": 2, "at_the_highest": "H turns on its O", "H_moves_Å": [2.9], "film's_change": {"furthest_move": "Zn by 0.60 Å", "move_over_0.5_Å": "1 Zn and 1 O", "bonds_broken": "2 Ga–O", "bonds_made": "1 Zn–O"}, "saddle": {"its_unstable_mode_moves_most": "H", "hydrogen": [{"nearest_O_Å": 0.964, "next_O_Å": 2.22, "between_those_O_Å": 2.97, "nearest_O's_metals": "Ga at 1.91 Å (4 O), In at 2.44 Å (6 O)", "Bader_charge_e": 0.57}], "atoms_within_3.5_Å_of_the_moving_H_xyz": "H 0.00 0.00 0.00; O 0.59 -0.63 -0.43; Ga -1.41 1.13 1.25; O 0.30 1.76 1.33; Ga 1.93 -0.72 0.93; O -2.01 0.88 -0.55; O -1.37 -0.63 1.78; In -1.43 -0.79 -1.79; O 0.79 2.24 -1.33; O 2.91 0.78 0.61; Ga 2.07 2.29 -0.02; Zn 1.44 1.01 -2.66; Ga 0.99 -2.90 -0.93; O -0.06 -0.03 -3.30; O 1.71 -0.62 2.81; O -2.67 -2.02 -0.30; O 2.23 -2.52 0.60; Zn -0.35 -0.72 3.41", "imaginary_wavenumber_cm⁻¹": 591}, "end": {"hydrogen_is": "a hydroxyl", "hydrogen": [{"nearest_O_Å": 0.981, "next_O_Å": 1.84, "between_those_O_Å": 2.79, "nearest_O's_metals": "Ga at 1.89 Å (4 O), In at 2.27 Å (6 O)", "Bader_charge_e": 0.61}]}, "end_over_the_start_eV": {"r²SCAN": 0.63, "HSE06": 0.55, "DD-PBE0": 0.54, "HISS": 0.45, "HSE06, relaxed": 0.55}, "barrier_eV": {"r²SCAN": 0.95, "HSE06": 0.89, "DD-PBE0": 0.88, "HISS": 0.82, "HSE06, relaxed": 0.89}, "barrier's_range_across_methods": {"eV": 0.13, "percent_of_their_mean": 14}, "zero-point_change_eV": 0.0, "rates": {"100 °C": {"prefactor_THz": 14.0, "log10_of_the_rate_per_second": {"r²SCAN": 0.4, "HSE06": 1.1, "DD-PBE0": 1.2, "HISS": 2.1, "HSE06, relaxed": 1.2}, "range_in_decades": 1.7, "H's_rate_over_D's": 1.6}, "250 °C": {"prefactor_THz": 15.0, "log10_of_the_rate_per_second": {"r²SCAN": 4.0, "HSE06": 4.6, "DD-PBE0": 4.7, "HISS": 5.3, "HSE06, relaxed": 4.6}, "range_in_decades": 1.2, "H's_rate_over_D's": 1.4}, "400 °C": {"prefactor_THz": 15.0, "log10_of_the_rate_per_second": {"r²SCAN": 6.1, "HSE06": 6.5, "DD-PBE0": 6.6, "HISS": 7.0, "HSE06, relaxed": 6.5}, "range_in_decades": 1.0, "H's_rate_over_D's": 1.4}}}, {"hop": "the proton moves to another O", "saddles_on_the_way": 2, "at_the_highest": "H turns on its O", "H_moves_Å": [3.67], "film's_change": {"furthest_move": "O by 0.83 Å", "move_over_0.5_Å": "1 O", "bonds_broken": "1 In–O"}, "saddle": {"its_unstable_mode_moves_most": "H", "hydrogen": [{"nearest_O_Å": 0.968, "next_O_Å": 2.38, "between_those_O_Å": 2.82, "nearest_O's_metals": "Ga at 1.92 Å (4 O), In at 2.24 Å (5 O)", "Bader_charge_e": 0.57}], "atoms_within_3.5_Å_of_the_moving_H_xyz": "H 0.00 0.00 0.00; O 0.70 0.06 -0.67; Ga 1.60 -1.63 -0.50; O -1.00 2.16 0.14; In 0.02 1.61 1.84; In -0.76 0.64 -2.27; O 0.04 -0.38 2.48; O -2.23 -0.20 -1.22; Zn -2.72 1.16 0.18; O 1.03 -2.66 0.94; O 2.06 1.76 1.41; O 0.84 -2.33 -1.99; O 3.26 -1.07 0.05; O -2.48 1.18 2.16", "imaginary_wavenumber_cm⁻¹": 159}, "end": {"hydrogen_is": "a hydroxyl", "hydrogen": [{"nearest_O_Å": 0.982, "next_O_Å": 2.02, "between_those_O_Å": 2.72, "nearest_O's_metals": "Ga at 1.93 Å (4 O), In at 2.36 Å (5 O), In at 2.39 Å (6 O)", "Bader_charge_e": 0.6}]}, "end_over_the_start_eV": {"r²SCAN": 0.78, "HSE06": 0.72, "DD-PBE0": 0.71, "HISS": 0.69, "HSE06, relaxed": 0.72}, "barrier_eV": {"r²SCAN": 1.0, "HSE06": 0.95, "DD-PBE0": 0.95, "HISS": 0.94, "HSE06, relaxed": 0.96}, "barrier's_range_across_methods": {"eV": 0.06, "percent_of_their_mean": 7}, "zero-point_change_eV": 0.01, "rates": {"100 °C": {"prefactor_THz": 4.9, "log10_of_the_rate_per_second": {"r²SCAN": -0.9, "HSE06": -0.2, "DD-PBE0": -0.1, "HISS": 0.0, "HSE06, relaxed": -0.2}, "range_in_decades": 0.9, "H's_rate_over_D's": 1.1}, "250 °C": {"prefactor_THz": 5.4, "log10_of_the_rate_per_second": {"r²SCAN": 3.1, "HSE06": 3.5, "DD-PBE0": 3.6, "HISS": 3.7, "HSE06, relaxed": 3.5}, "range_in_decades": 0.6, "H's_rate_over_D's": 1.1}, "400 °C": {"prefactor_THz": 5.7, "log10_of_the_rate_per_second": {"r²SCAN": 5.3, "HSE06": 5.6, "DD-PBE0": 5.7, "HISS": 5.7, "HSE06, relaxed": 5.6}, "range_in_decades": 0.5, "H's_rate_over_D's": 1.1}}}]}, {"charge": "−1", "start": {"hydrogen_is": "H on metal", "hydrogen": [{"nearest_O_Å": 2.336, "its_metals": "Ga at 1.66 Å (4 O), Zn at 1.81 Å (4 O)", "Bader_charge_e": -0.43}]}, "search": "58 relaxations at neighbouring places, 45 NEBs and 52 saddles", "ionising": "It can give electrons to the conduction band, as it becomes a hydroxyl. In r²SCAN the lowest such way found has its top 0.80 eV over the start. That is only an upper bound, and has no rate, since the band lies well over its true edge at this k-point.", "hops": [{"hop": "H moves among the metals", "saddles_on_the_way": 2, "at_the_highest": "a rearrangement on the way", "H_moves_Å": [1.99], "film's_change": {"furthest_move": "In by 1.48 Å", "move_over_0.5_Å": "1 In, 4 O, 1 Zn and 1 Ga", "bonds_broken": "4 In–O, 2 Ga–O and 2 Zn–O", "bonds_made": "2 In–O and 1 Zn–O"}, "saddle": {"its_unstable_mode_moves_most": "In", "hydrogen": [{"nearest_O_Å": 2.339, "its_metals": "Ga at 1.67 Å (4 O), Zn at 1.83 Å (4 O)", "Bader_charge_e": -0.44}], "moving_O's_metals": "In at 2.06 Å (5 O), In at 2.09 Å (6 O), In at 2.11 Å (6 O)", "atoms_within_3.5_Å_of_the_moving_O_xyz": "O 0.00 0.00 0.00; In -0.69 1.06 1.63; In 1.81 -0.90 0.50; In -0.60 -0.78 -1.87; O 1.63 -1.45 -1.74; Ga -1.57 -2.07 1.07; O -1.46 -2.34 -0.75; O 0.17 -2.26 1.76; O -2.23 -0.45 1.76; O 2.83 0.82 -0.41; O 1.21 2.27 1.78; O 0.36 2.93 -1.46; O -2.03 1.36 -2.24; O -1.72 2.67 1.09; O 2.23 -0.52 2.59", "imaginary_wavenumber_cm⁻¹": 85}, "end": {"hydrogen_is": "H on metal", "hydrogen": [{"nearest_O_Å": 2.322, "its_metals": "Zn at 1.66 Å (3 O), Ga at 1.91 Å (4 O), Zn at 2.02 Å (4 O)", "Bader_charge_e": -0.48}]}, "end_over_the_start_eV": {"r²SCAN": -0.55, "HSE06": -0.63, "DD-PBE0": -0.65, "HISS": -0.8, "HSE06, relaxed": -0.63}, "barrier_eV": {"r²SCAN": 0.36, "HSE06": 0.37, "DD-PBE0": 0.38, "HISS": 0.4, "HSE06, relaxed": 0.37}, "barrier's_range_across_methods": {"eV": 0.04, "percent_of_their_mean": 11}, "zero-point_change_eV": -0.03, "rates": {"100 °C": {"prefactor_THz": 14.0, "log10_of_the_rate_per_second": {"r²SCAN": 8.3, "HSE06": 8.1, "DD-PBE0": 8.0, "HISS": 7.8, "HSE06, relaxed": 8.2}, "range_in_decades": 0.5, "H's_rate_over_D's": 1.0}, "250 °C": {"prefactor_THz": 13.0, "log10_of_the_rate_per_second": {"r²SCAN": 9.7, "HSE06": 9.5, "DD-PBE0": 9.5, "HISS": 9.3, "HSE06, relaxed": 9.6}, "range_in_decades": 0.4, "H's_rate_over_D's": 1.0}, "400 °C": {"prefactor_THz": 13.0, "log10_of_the_rate_per_second": {"r²SCAN": 10.4, "HSE06": 10.3, "DD-PBE0": 10.3, "HISS": 10.1, "HSE06, relaxed": 10.4}, "range_in_decades": 0.3, "H's_rate_over_D's": 1.0}}}, {"hop": "H moves among the metals", "saddles_on_the_way": 1, "H_moves_Å": [2.19], "film's_change": {"furthest_move": "O by 0.69 Å", "move_over_0.5_Å": "1 O and 1 Ga", "bonds_broken": "2 Ga–O and 1 Zn–O", "bonds_made": "1 Ga–O"}, "saddle": {"its_unstable_mode_moves_most": "H", "hydrogen": [{"nearest_O_Å": 2.432, "its_metals": "Zn at 1.67 Å (4 O)", "Bader_charge_e": -0.42}], "atoms_within_3.5_Å_of_the_moving_H_xyz": "H 0.00 0.00 0.00; Zn -0.16 -1.32 -1.01; Zn 2.15 -0.04 -0.87; O 0.65 0.32 -2.32; Ga -2.47 0.41 -0.43; O -1.47 1.92 -0.82; O 1.07 -2.40 0.07; O -2.14 -1.49 -0.61; Ga 1.46 -1.61 1.63; O -0.05 -1.00 2.57; O 2.54 -0.19 1.13; O 0.08 2.04 1.93; Ga 0.15 2.09 -1.91; O -2.63 0.57 1.48; Zn -2.01 -1.18 2.23; O 1.16 3.17 -0.68; Ga -1.65 1.93 2.36", "imaginary_wavenumber_cm⁻¹": 269}, "end": {"hydrogen_is": "H on metal", "hydrogen": [{"nearest_O_Å": 2.447, "its_metals": "Zn at 1.67 Å (4 O), Ga at 1.69 Å (4 O)", "Bader_charge_e": -0.44}]}, "end_over_the_start_eV": {"r²SCAN": -0.35, "HSE06": -0.29, "DD-PBE0": -0.28, "HISS": -0.25, "HSE06, relaxed": -0.3}, "barrier_eV": {"r²SCAN": 0.38, "HSE06": 0.44, "DD-PBE0": 0.46, "HISS": 0.56, "HSE06, relaxed": 0.44}, "barrier's_range_across_methods": {"eV": 0.18, "percent_of_their_mean": 40}, "zero-point_change_eV": -0.08, "rates": {"100 °C": {"prefactor_THz": 58.0, "log10_of_the_rate_per_second": {"HSE06": 7.8, "DD-PBE0": 7.6, "HISS": 6.2, "HSE06, relaxed": 7.8}, "range_in_decades": 1.6, "H's_rate_over_D's": 1.6}, "250 °C": {"prefactor_THz": 36.0, "log10_of_the_rate_per_second": {"HSE06": 9.3, "DD-PBE0": 9.2, "HISS": 8.2, "HSE06, relaxed": 9.3}, "range_in_decades": 1.1, "H's_rate_over_D's": 1.4}, "400 °C": {"prefactor_THz": 29.0, "log10_of_the_rate_per_second": {"HSE06": 10.2, "DD-PBE0": 10.0, "HISS": 9.3, "HSE06, relaxed": 10.2}, "range_in_decades": 0.9, "H's_rate_over_D's": 1.3}}, "notes": ["At the saddle, in r²SCAN, the highest filled level lies over the conduction edge or within 0.3 eV of it, so in a larger cell the band may take its electrons."]}]}], "note_on_the_runs": "A run of rough relaxations has up to four, with the time of all and the steps of the longest.", "run_times": ["rough r²SCAN relaxations of a search, in our DFT code, 22 runs (169 atoms): 128 to 707 s each on 8 vCPUs (AMD EPYC).", "rough r²SCAN bands, with their saddles and descents, in our DFT code, 76 runs (169 atoms): 97 to 3,563 s each on 8 vCPUs (AMD EPYC, Intel Xeon).", "r²SCAN saddle search and single point, in our DFT code, 6 runs (169 atoms): 263 to 590 s each on 8 vCPUs (AMD EPYC, Intel Xeon).", "single points in HSE06, DD-PBE0, HISS, with the search for lower states, in our DFT code, 9 runs (169 atoms): 38 to 105 s each on one H200.", "HSE06 saddle search and single point, in our DFT code, 5 runs (169 atoms): 26 to 38 s each on one H200.", "r²SCAN relaxation and single point, in our DFT code, 5 runs (169 atoms): 224 to 243 s each on 8 vCPUs (AMD EPYC).", "HSE06 relaxation and single point, in our DFT code, 4 runs (169 atoms): 22 to 31 s each on one H200.", "the whole cell's rough r²SCAN force constants, by finite differences, in our DFT code, 7 runs (169 atoms): 164 to 250 s each on one H200.", "single points in HSE06, DD-PBE0, HISS, with the search for lower states, in our DFT code (169 atoms): 74 s on one H100.", "HSE06 relaxation and single point, in our DFT code (169 atoms): 24 s on one H100."]}